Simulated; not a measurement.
{"formula": "Cu5AlP", "space_group": "P4/mmm", "property": "plasma frequency and Fermi velocity", "method": {"name": "r²SCAN", "program": "The DFT code and BoltzTraP2 26.3.1", "known_error": "In our tests on 28 metals, its plasma frequencies missed the measured ones by 13% in the median and were mostly too high, most of all in the magnets Fe and FeSn, at 1.7 and 2.6 times the measured."}, "notes": ["BoltzTraP2 interpolated the bands from 220 irreducible k-points. The sums over the Fermi surface are at 300 K, without spin–orbit coupling. The plasma frequency is Drude's, unscreened. All electrons are taken to have one mean free path λ, which isn't calculated. Correlations that make electrons heavier are left out."], "values": {"plasma_frequency_eV": 6.45, "rms_fermi_velocity_1e5_m_per_s": 8.41, "resistivity_times_mean_free_path_1e-16_ohm_m2": 10.4, "lowest_plasma_frequency_eV": 6.45, "highest_plasma_frequency_eV": 6.46, "resistivity_times_mean_free_path_along_best_axis_1e-16_ohm_m2": 10.4, "resistivity_times_mean_free_path_along_worst_axis_1e-16_ohm_m2": 10.6}, "structure": {"cell": {"a": 3.786, "c": 6.206}, "sites": [["Cu", "1a", 0, 0, 0], ["Cu", "4i", 0, 0.5, 0.2806], ["Al", "1c", 0.5, 0.5, 0], ["P", "1b", 0, 0, 0.5]], "relaxed_in": "r²SCAN", "starting_structure": "a calculated one from the Alexandria database"}, "ground_state": {"method": "r²SCAN", "program": "dft", "energy_above_hull_meV_per_atom": 94, "magnetic_order": "none"}, "notes_on_the_results": {"notes": ["The plasma frequency is 6.45 eV in the ab plane and 6.46 along c, with a root mean square of 6.45. On their own k-mesh, these sums have 0.29 states per eV and atom at the Fermi level.", "The resistivity times λ is 10.4 × 10⁻¹⁶ Ω m² in the ab plane and 10.6 along c, with a harmonic mean of 10.4."]}, "run_times": {"this_property": ["r²SCAN single point with band energies, 3 runs (7 atoms, 512 k-points): from 10 s (bands at 90 k-points) to 27 s (bands at 320 k-points) on 4 vCPUs (AMD EPYC), summing to 51 s.", "BoltzTraP2, band interpolation and Boltzmann transport, 2 runs (7 atoms, 4 bands): 9 s (90 irreducible k-points) and 10 s (220 irreducible k-points) on 4 vCPUs (AMD EPYC).", "Together these used 4.7 vCPU-minutes."]}}